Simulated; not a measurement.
{"formula": "Cs2InTiBr6", "space_group": "C2/m", "property": "relaxed structure and formation energy", "method": {"name": "r²SCAN+U+rVV10 (U = 1.4 eV on Ti)", "program": "dft", "known_error": "On oxides and halides with a U in our tests, it missed measured formation enthalpies by 0.03 eV per atom and volumes by 2% on average. Its competing phases and elements may have used any of our builds. Put on one zero, their energies agreed within 0.13 meV per atom in nine of ten, but about one magnetic run in fifty ended in another state."}, "notes": ["A learned potential took the relaxation's first steps, and DFT finished it. No distortion of lower symmetry was looked for, except any that an order of spins or orbitals brings, so the crystal may be unstable against one.", "The hull is built from a list of measured and predicted phases of these elements, in the same method. Most of those were relaxed by a learned potential and then loosely by DFT, which in a few left the potential's cell as it was.", "The energies of the metals with a U, and of O₂, F₂ and Cl₂, each have a shift that is fitted to measured formation enthalpies.", "A label such as Cs1 counts that element's sites, in the structure's order.", "The formation energy is relative to bcc Cs, fcc In, Ti's fitted energy and solid Br₂.", "Our list of phases has no other structure of this formula, so none was compared.", "In our tests on five chlorides and bromides, the gap in r²SCAN with a U was up to 1.5 eV too narrow.", "r²SCAN+U+rVV10 can choose the wrong magnetic order, or give one to a crystal that really has none.", "A U can give moments to a compound with one d electron that really has none, as it does the metal SrVO₃, and VO₂, whose ions really pair.", "With a U, an order of the d orbitals can distort a crystal far more than it really does."], "caution": "Some of these results are doubtful; see the notes after them.", "values": {"formation_energy_eV_per_atom": -1.552, "energy_above_hull_meV_per_atom": 51, "band_gap_eV": 1.41, "gap_is_direct": true, "least_direct_gap_eV": 1.41, "density_g_per_cm3": 3.99, "volume_Å3_per_atom": 37.74, "magnetic_order": "ferrimagnetic", "kind_of_order_is_decided_in_this_method": false, "net_moment_μB_per_formula_unit": 0.0, "dimensions_of_bonding": 3, "is_polar": false, "nearest_neighbours_Å": {"Ti–Br": 2.59, "In–Br": 3.11, "Cs–Br": 3.7}, "neighbours": {"Cs1 and Cs2": "9 Br at 3.70 to 3.88 Å", "In": "6 Br (1 at 3.11, 3 at 3.13 and 2 at 3.15 Å) [InBr₆ octahedron, angles 71 to 105°]", "Ti1 and Ti2": "6 Br at 2.59 to 2.64 Å [TiBr₆ octahedron]", "Br1, Br2, Br3 and Br4": "1 Ti at 2.59 to 2.64 Å, 1 In at 3.11 to 3.15 Å (Ti–Br–In 82 to 175°) and 3 Cs at 3.70 to 3.88 Å"}, "shortest_distances_of_other_pairs_Å": {"In–Ti": 3.8}, "lowest_mixture_of_other_formulas": [{"formula": "Cs3Ti2Br9", "space_group": "Cmc2_1", "share_of_atoms": 0.7, "formation_energy_eV_per_atom": -1.778, "structure_is_by_analogy": true}, {"formula": "Cs3In2Br9", "space_group": "P6_3/mmc", "share_of_atoms": 0.233, "formation_energy_eV_per_atom": -1.537, "structure_is_from": "Alexandria"}, {"formula": "In", "share_of_atoms": 0.067}], "energy_above_that_mixture_meV_per_atom": 51}, "structure": {"cell": {"a": 13.382, "b": 7.607, "c": 15.568, "beta": 107.73}, "sites": [["Cs", "4i", 0.1312, 0, 0.3949], ["Cs", "4i", 0.2997, 0, 0.9056], ["In", "4i", 0.4165, 0, 0.2437], ["Ti", "2a", 0, 0, 0], ["Ti", "2d", 0, 0.5, 0.5], ["Br", "4i", 0.1958, 0, 0.1], ["Br", "4i", 0.3716, 0, 0.599], ["Br", "8j", 0.04, 0.2373, 0.8959], ["Br", "8j", 0.1149, 0.2582, 0.6021]], "relaxed_in": "r²SCAN+U+rVV10 (U = 1.4 eV on Ti)", "before_relaxation": {"source": "a calculated one from the Alexandria database", "space_group": "R-3m", "cell": {"a": 7.889, "c": 45.503}, "sites": [["Cs", "6c", 0, 0, 0.1349], ["Cs", "6c", 0, 0, 0.3042], ["In", "6c", 0, 0, 0.4146], ["Ti", "3a", 0, 0, 0], ["Ti", "3b", 0, 0, 0.5], ["Br", "18h", 0.1546, 0.8454, 0.0334], ["Br", "18h", 0.1561, 0.8439, 0.4664]]}}, "notes_on_the_results": {"notes": ["The crystal's relaxation began in space group R-3m with 20 atoms in the primitive cell, and didn't keep that symmetry.", "Through its 6 Br, In shares a face with 1 Ti, and corners with 3 Ti. Through its 6 Br, Ti1 shares corners with 6 In. Through its 6 Br, Ti2 shares faces with 2 In. That count leaves out Cs.", "The magnetic order is undecided, since the lowest states are too close to rank with confidence. Its opposed Ti moments are equal, as in an antiferromagnet, and it counts as ferrimagnetic only because no symmetry relates their sites. The spins lie 7.6 Å or more apart and hardly couple, so they would be paramagnetic at all but the lowest temperatures.", "Occupations of the d shells' natural orbitals, out of 1 for each spin, with U = 1.4 eV on Ti: Ti1, majority 0.99, 0.31, 0.27, 0.10, 0.09 and minority 0.25, 0.24, 0.08 × 2, 0.06; Ti2, majority 0.99, 0.29, 0.25, 0.12, 0.09 and minority 0.24, 0.23, 0.09, 0.08, 0.06.", "The electrons with a U may settle in several states, and this is the lowest that a search found in this cell. The orbitals with a U have less symmetry than the starting structure, and the atoms were free to follow.", "The band gap is direct, at the zone-boundary point k = (1, 0, 0). Both edges of the gap belong to the spin of the negative moments. The valence bands are as high at Γ, to within 0.01 eV. Here k is in the reciprocal axes of the conventional cell."]}, "run_times": {"relaxation_and_ground_state": ["The learned potential PET-MAD, first guess at the structure, which DFT may not use (20 atoms): 13 s on 4 vCPUs (AMD EPYC).", "r²SCAN+U+rVV10 single point (20 atoms, 16 k-points, spin-polarised): 3.5 min on 4 vCPUs (Intel Xeon).", "r²SCAN+U+rVV10 search for the lowest filling of the orbitals, 3 runs (20 atoms, 4 k-points, spin-polarised, light settings): 68 s to 17 min each on 4 vCPUs (Intel Xeon), summing to 35 min.", "r²SCAN+U+rVV10 single point, 8 runs (20 atoms): from 26 s (15 k-points, light settings) to 1.7 min (16 k-points, spin-polarised) on 4 vCPUs (Intel Xeon), summing to 7.8 min.", "r²SCAN+U+rVV10 single point, 15 runs (spin-polarised): from 11 s (20 atoms, 15 k-points, light settings) to 32 s (40 atoms, 8 k-points, light settings) on 16 vCPUs (Intel Xeon), summing to 5.1 min.", "r²SCAN+U+rVV10 relaxation, 6 runs (spin-polarised): from 41 s (20 atoms, 64 k-points, 2 steps) to 2.9 min (40 atoms, 32 k-points, 2 steps) on 16 vCPUs (Intel Xeon), summing to 8.3 min.", "r²SCAN+U+rVV10 single point with band energies, 2 runs (20 atoms, 64 k-points, spin-polarised): 45 s (bands at 32 k-points) and 60 s (bands at 50 k-points) on 16 vCPUs (Intel Xeon).", "Together these used 7.2 vCPU-hours."]}}